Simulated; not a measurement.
{"formula": "ErCu2Ge2", "space_group": "I4/mmm", "property": "phonon spectrum", "method": {"name": "harmonic phonons by finite displacements in r²SCAN", "program": "Our DFT code for the forces and phonopy 4.13 for the interpolation, with our own scripts for the force constants and sums", "known_error": "In our tests on crystals that r²SCAN makes metals without moments, the entropy at 298 K was typically 2% from the measured one and at worst 13% too low (13 crystals), the highest optical frequency at Γ, without any longitudinal shift, typically 4% and at worst 14% (14), and the zone's boundary wasn't tested."}, "notes": ["The force constants are from frozen waves at 10 distinct wavevectors, on a superlattice that is at least 11 Å across.", "The electrons are smeared by 0.15 eV, which weakens any anomaly that comes from the Fermi surface.", "The sums over the modes are given whether or not the crystal survives to each temperature, and leave out anharmonicity, thermal expansion and the electrons' part.", "The sums also lack the part of the 4f electrons that are held in the core.", "The k-points can move a metal's low modes far: in our tests a denser mesh raised one by half in one metal, and made a large imaginary one real in another.", "An instability that the Fermi surface causes between the calculated wavevectors could be missed, as could a weak one to a uniform strain.", "The Debye temperature is that of a Debye spectrum with the same mean frequency, and can lie far from the usual one, which rests on the sound waves.", "The dispersion's lines are in the reciprocal axes of the conventional cell, and run from Γ up to the wave that doubles the primitive cell. A point with * is interpolated, which is least sure for the lowest branches, and can make a real mode imaginary.", "Wavevectors q are in the reciprocal axes of the conventional cell.", "Our tests of these vibrations against measurement had no crystal with a partly filled 4f shell in the core.", "The remaining notes are on the crystal's structure and ground state.", "Er is calculated as trivalent, with its 4f electrons held in the core, so their moment and levels are left out. Its PAW file is pslibrary's, regenerated with an added f projector that was set by agreement with VASP."], "structure": {"cell": {"a": 3.994, "c": 10.266}, "sites": [["Er", "2a", 0, 0, 0], ["Cu", "4d", 0, 0.5, 0.25], ["Ge", "4e", 0, 0, 0.3817]], "relaxed_in": "r²SCAN", "starting_structure": "a calculated one from the Materials Project"}, "values": {"has_imaginary_modes": false, "highest_frequency_cm-1": 286, "optical_frequencies_at_gamma_cm-1": [66, 66, 90, 114, 114, 140, 208, 214, 214, 231, 231, 276], "frequencies_at_zone_boundary_cm-1": {"q = (0, 0, 1)": [51, 51, 74, 74, 79, 106, 106, 143, 152, 179, 210, 210, 230, 230, 269], "q = (1/2, 0, 1/2)": [62, 72, 78, 79, 96, 103, 126, 134, 153, 211, 218, 218, 222, 223, 277], "q = (1/2, 1/2, 0)": [73, 78, 82, 99, 100, 115, 146, 154, 159, 207, 208, 221, 222, 226, 286]}, "dispersion_cm-1": {"(ζ, 0, 0)": {"ζ = 0": [0, 0, 0, 66, 66, 90, 114, 114, 140, 208, 214, 214, 231, 231, 276], "ζ = 1/4*": [49, 52, 59, 85, 86, 102, 109, 110, 144, 207, 214, 217, 227, 228, 279], "ζ = 1/2": [63, 68, 78, 91, 96, 102, 121, 132, 153, 211, 217, 218, 222, 224, 279], "ζ = 3/4*": [60, 62, 73, 84, 102, 105, 118, 143, 146, 183, 214, 218, 224, 229, 273], "ζ = 1": [51, 51, 74, 74, 79, 106, 106, 143, 152, 179, 210, 210, 230, 230, 269]}, "(ζ, ζ, 0)": {"ζ = 0": [0, 0, 0, 66, 66, 90, 114, 114, 140, 208, 214, 214, 231, 231, 276], "ζ = 1/8*": [36, 37, 64, 74, 80, 89, 111, 113, 141, 207, 213, 216, 227, 232, 278], "ζ = 1/4": [62, 63, 85, 88, 101, 112, 113, 116, 147, 208, 210, 217, 221, 232, 281], "ζ = 3/8*": [72, 77, 81, 97, 99, 114, 140, 145, 152, 207, 211, 213, 225, 228, 284], "ζ = 1/2": [73, 78, 82, 99, 100, 115, 146, 154, 159, 207, 208, 221, 222, 226, 286]}, "(0, 0, ζ)": {"ζ = 0": [0, 0, 0, 66, 66, 90, 114, 114, 140, 208, 214, 214, 231, 231, 276], "ζ = 1/4*": [22, 22, 36, 68, 68, 96, 114, 114, 142, 205, 214, 214, 231, 231, 276], "ζ = 1/2": [39, 39, 63, 70, 70, 112, 112, 113, 147, 198, 213, 213, 230, 230, 273], "ζ = 3/4*": [49, 49, 73, 73, 76, 109, 109, 132, 151, 187, 211, 211, 230, 230, 270], "ζ = 1": [51, 51, 74, 74, 79, 106, 106, 143, 152, 179, 210, 210, 230, 230, 269]}}, "density_of_states": {"bin_width_cm-1": 20, "percent_of_modes": [0, 1, 4, 12, 14, 13, 7, 10, 0, 2, 17, 14, 0, 4, 3]}, "mean_frequency_cm-1": 151, "mean_frequency_by_element_cm-1": {"Er": 92, "Cu": 148, "Ge": 184}, "debye_temperature_of_the_mean_frequency_K": 290, "widest_gap_cm-1": 37, "branch_groups": [{"branches": 9, "range_cm-1": [0, 159], "kinetic_energy_percent": {"Cu": 46, "Er": 33, "Ge": 22}}, {"branches": 5, "range_cm-1": [175, 232], "kinetic_energy_percent": {"Ge": 63, "Cu": 36}}, {"branches": 1, "range_cm-1": [269, 286], "kinetic_energy_percent": {"Ge": 90}}], "zero_point_energy_meV_per_atom": 28.1, "vibrational_free_energy_meV_per_atom": {"50 K": 27, "100 K": 23, "200 K": 2, "298 K": -31, "600 K": -174, "1000 K": -423}, "vibrational_entropy_J_per_K_mol_atoms": {"50 K": 4.3, "100 K": 13.2, "200 K": 27.1, "298 K": 36.3, "600 K": 53.2, "1000 K": 65.9}, "isochoric_heat_capacity_J_per_K_mol_atoms": {"50 K": 8.6, "100 K": 16.9, "200 K": 22.3, "298 K": 23.7, "600 K": 24.6, "1000 K": 24.8}, "isochoric_specific_heat_at_298_K_J_per_g_K": 0.269, "mean_on_site_force_constant_N_per_m": {"Er": 90, "Cu": 94, "Ge": 167}, "rms_displacement_along_one_axis_at_298_K_Å": {"Er": 0.082, "Cu": 0.097, "Ge": 0.083}, "rms_displacement_along_one_axis_at_0_K_Å": {"Er": 0.035, "Cu": 0.046, "Ge": 0.04}, "rms_displacement_by_axis_at_298_K_Å": {"Er": {"c": 0.094, "perpendicular to c": 0.076}, "Cu": {"c": 0.095, "perpendicular to c": 0.098}, "Ge": {"c": 0.078, "perpendicular to c": 0.086}}}, "ground_state": {"method": "r²SCAN", "program": "our DFT code", "energy_above_hull_meV_per_atom": 0, "magnetic_order_without_4f_moments": "none"}, "notes_on_the_results": {"notes": ["The zone's boundary is listed only where a wave doubles the cell. The softest mode there has 37% of its kinetic energy on Ge, 34% on Er and 28% on Cu, and moves the atoms mostly perpendicular to c."]}, "run_times": {"this_property": ["Our DFT code, r²SCAN single point (5 atoms, 2,048 k-points): 39 s on 4 vCPUs (Intel Xeon).", "Our DFT code, r²SCAN single point, 35 runs: from 48 s (5 atoms, 2,048 k-points) to 7.0 min (20 atoms, 512 k-points) on 16 vCPUs, summing to 1.8 h.", "phonopy, phonon spectrum and thermal properties from given force constants (5 atoms): 3 s on 4 vCPUs (AMD EPYC).", "phonopy, phonon density of states from given force constants (5 atoms): 3 s on 4 vCPUs (AMD EPYC).", "phonopy, phonon dispersion from given force constants (5 atoms): 2 s on 4 vCPUs (AMD EPYC).", "Together these used 29 vCPU-hours."]}}